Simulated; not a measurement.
{"formula": "NbCo4Ir", "space_group": "F-43m", "property": "plasma frequency and Fermi velocity", "method": {"name": "r²SCAN", "program": "The DFT code and BoltzTraP2 26.3.1", "known_error": "In our tests on 28 metals, its plasma frequencies missed the measured ones by 13% in the median and were mostly too high, most of all in the magnets Fe and FeSn, at 1.7 and 2.6 times the measured."}, "notes": ["BoltzTraP2 interpolated the bands from 256 irreducible k-points. The sums over the Fermi surface are at 300 K, without spin–orbit coupling. The plasma frequency is Drude's, unscreened. All electrons are taken to have one mean free path λ, which isn't calculated. Correlations that make electrons heavier are left out.", "These are the figures of the magnetic order that is given, and can change much with that order.", "The remaining notes are on the crystal's structure and ground state.", "r²SCAN puts the magnetic metals Cr, Fe and Co too low in energy beside many of their compounds, so one that has been made can seem unstable, most of all where that element is among its competing phases.", "r²SCAN can give a metal moments that are too large, or that the real one lacks, and can choose the wrong order."], "structure": {"cell": {"a": 6.674}, "sites": [["Nb", "4a", 0, 0, 0], ["Co", "16e", 0.6246, 0.6246, 0.6246], ["Ir", "4c", 0.25, 0.25, 0.25]], "relaxed_in": "r²SCAN", "starting_structure": "a calculated one from the Alexandria database"}, "values": {"plasma_frequency_eV": 2.97, "rms_fermi_velocity_1e5_m_per_s": 2.18, "resistivity_times_mean_free_path_1e-16_ohm_m2": 15.0, "spin_polarisation_of_current_percent": 39}, "ground_state": {"method": "r²SCAN", "program": "dft", "energy_above_hull_meV_per_atom": 16, "magnetic_order": "ferromagnetic"}, "notes_on_the_results": {"notes": ["The mean plasma frequency is 2.48 eV for the majority spin and 1.64 eV for the minority spin, which add in squares. In these sums the two spins have 0.17 and 0.71 states per eV and atom, with root-mean-square velocities of 4.16 and 1.34 × 10⁵ m/s. With one relaxation time, the current's spin polarisation is 39%, in favour of the majority spin."]}, "run_times": {"this_property": ["r²SCAN single point with band energies, 2 runs (6 atoms, 11×11×11 k-mesh, spin-polarised): 31 s (bands at 45 k-points) and 31 s (bands at 104 k-points) on 4 vCPUs (AMD EPYC).", "r²SCAN single point with band energies, 3 runs (6 atoms, 11×11×11 k-mesh, spin-polarised): from 13 s (bands at 256 k-points) to 19 s (bands at 320 k-points) on 16 vCPUs (AMD EPYC), summing to 47 s.", "BoltzTraP2, band interpolation and Boltzmann transport, 3 runs (6 atoms, 11 bands): from 8 s (45 irreducible k-points) to 10 s (256 irreducible k-points) on 4 vCPUs (AMD EPYC), summing to 28 s.", "Together these used 19 vCPU-minutes."]}}